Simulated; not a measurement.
{"formula": "ZnMnTi(PO4)3", "space_group": "Cc", "property": "band gap and magnetic moments under pressure", "method": {"name": "r²SCAN+U (U = 1.7 eV on Mn and 1.4 eV on Ti), from cells of slightly less and more volume with the shape and atoms relaxed, at 0 K", "program": "dft", "known_error": "In our tests of r²SCAN on nine mostly stiff crystals without moments, the gap's dE/d ln V was on average 1.0 eV from the measured one and its dE/dP 7 meV per GPa, though a soft crystal's error per GPa can be many times that, and those tests say nothing of a magnet's slopes."}, "notes": ["The remaining notes are on the crystal's structure and ground state.", "In our tests on oxides, the gap in r²SCAN with a U missed measured ones by 0.5 eV on average, and was about as often too wide as too narrow.", "r²SCAN+U can choose the wrong magnetic order, or give one to a crystal that really has none.", "With a U, an order of the d orbitals can distort a crystal far more than it really does."], "caution": "Some of these results are doubtful; see the notes after them.", "values": {"gap_slope_with_pressure_meV_per_GPa": null, "gap_slope_with_log_volume_eV": null, "least_direct_gap_slope_with_log_volume_eV": null, "log_moment_slope_with_log_volume": 0.17, "hydrostatic_bulk_modulus_GPa": 135}, "structure": {"cell": {"a": 14.432, "b": 8.515, "c": 8.566, "beta": 124.59}, "sites": [["Zn", "4a", 0, 0.246, 0], ["Mn", "4a", 0.1405, 0.2543, 0.8564], ["Ti", "4a", 0.353, 0.2483, 0.6438], ["P", "4a", 0.0976, 0.3998, 0.4505], ["P", "4a", 0.2447, 0.041, 0.2562], ["P", "4a", 0.3948, 0.3976, 0.0425], ["O", "4a", 0.0118, 0.325, 0.2536], ["O", "4a", 0.0811, 0.3507, 0.5998], ["O", "4a", 0.0814, 0.4192, 0.9315], ["O", "4a", 0.1517, 0.1439, 0.1003], ["O", "4a", 0.1947, 0.0631, 0.8332], ["O", "4a", 0.2135, 0.3492, 0.4978], ["O", "4a", 0.2827, 0.3543, 0.0057], ["O", "4a", 0.303, 0.0622, 0.6868], ["O", "4a", 0.3399, 0.146, 0.4148], ["O", "4a", 0.4021, 0.3436, 0.8778], ["O", "4a", 0.4128, 0.4218, 0.5545], ["O", "4a", 0.4846, 0.326, 0.2368]], "relaxed_in": "r²SCAN+U (U = 1.7 eV on Mn and 1.4 eV on Ti)", "starting_structure": "a calculated one from the Materials Project"}, "ground_state": {"method": "r²SCAN+U", "program": "dft", "energy_above_hull_meV_per_atom": 31, "band_gap_eV": 1.17, "magnetic_order": "ferromagnetic"}, "notes_on_the_results": {"notes": ["With 2% less and more volume (steps of 0.02 in ln V), and the shape and atoms relaxed, in the same magnetic order, the pressure changes by +2.89 and −2.51 GPa, which is a bulk modulus of 135 GPa. Each 1% of volume changes a by 0.35%, b by 0.27% and c by 0.53%, and the angles too.", "The r²SCAN+U gap changes by −6 meV when squeezed and by +19 meV when stretched. Those make no single slope. The squeezed side alone gives a dE/d ln V of 0.28 eV and the stretched side 0.93, and neither counts as a result.", "The least direct gap changes by −12 meV when squeezed and by +26 meV when stretched. Those make no single slope. The squeezed side alone gives a dE/d ln V of 0.62 eV and the stretched side 1.29, and neither counts as a result.", "The integral of the spin density's size, which is 0.23 μB per atom, changes by −0.33% when squeezed and by +0.34% when stretched, so d ln m/d ln V is 0.17. The net moment doesn't change.", "The remaining notes are on the crystal's structure and ground state.", "The crystal's relaxation began in space group R3c with 36 atoms in the primitive cell, and didn't keep that symmetry.", "The gap depends on the magnetic order: on the k-points of the final runs in r²SCAN+U, an order with opposed spins at +4.3 meV per Mn has a gap about 0.4 eV wider than the given order's."]}, "run_times": {"this_property": ["r²SCAN+U relaxation in a fixed cell, 9 runs (36 atoms, 105 k-points, spin-polarised): from 69 s (1 step) to 4.2 min (7 steps) on 16 vCPUs (AMD EPYC), summing to 31 min.", "r²SCAN+U single point with band energies, 3 runs (36 atoms, 105 k-points, spin-polarised): from 71 s to 79 s (both of those: bands at 35 k-points) on 16 vCPUs (AMD EPYC), summing to 3.8 min.", "Together these used 9.2 vCPU-hours."]}}